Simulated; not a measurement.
{"formula": "Ce3AmO8", "space_group": "R-3m", "property": "magnetic ground state among collinear orders", "method": {"name": "r²SCAN", "program": "dft", "known_error": "On compounds of Ce, Yb and the actinides in our tests, it told rightly whether a magnet has a net moment or is an antiferromagnet in 29 of 41, and gave moments to 30 of 43 that have no magnetic order."}, "notes": ["The moments are spins alone, and a site's is that within a sphere whose radius is about 0.4 of its atom's shortest bond.", "A label such as Ce2 counts that element's sites, in the structure's order.", "The values with spin–orbit coupling rest on a further run, with no atom moved and the spins started along c. All the others leave it out.", "The polarisation is averaged over about 0.1 eV.", "Nearly all the compounds of Am from which the hull is built are copies of like elements' compounds, so a missing competing phase is likelier than usual.", "r²SCAN leaves the 4f electron of trivalent Ce at the Fermi level, which can make an insulator a metal. A partly filled 4f shell has several states in r²SCAN, and a calculation can end in one that is up to 0.1 eV per atom above the lowest.", "A partly filled 5f shell has several states in r²SCAN, and a calculation can end in one that is up to 0.1 eV per atom above the lowest, with another gap and another ranking of the magnetic orders. In our tests against measurement, r²SCAN bound trivalent americium too weakly, by about 0.8 eV for each Am atom, and tetravalent by 0.4. So it can make americium divalent where it really isn't.", "The moments on americium are the spins alone, without the orbital moment. In trivalent americium, the usual kind, the orbital moment cancels the spin, so americium may really have no moment.", "r²SCAN can give a metal moments that are too large, or that the real one lacks, and can choose the wrong order."], "caution": "Some of these results are doubtful; see the notes after them.", "structure": {"cell": {"a": 3.816, "c": 37.956}, "sites": [["Ce", "3a", 0, 0, 0], ["Ce", "6c", 0, 0, 0.2499], ["Am", "3b", 0, 0, 0.5], ["O", "6c", 0, 0, 0.0625], ["O", "6c", 0, 0, 0.1867], ["O", "6c", 0, 0, 0.3124], ["O", "6c", 0, 0, 0.4378]], "relaxed_in": "r²SCAN", "starting_structure": "a guess, made by putting other elements into another crystal's structure, with its cell estimated from like compounds, by learned potentials and a fit to DFT's volumes"}, "values": {"magnetic_order": "ferromagnetic", "kind_of_order_is_decided_in_this_method": false, "net_moment_μB_per_formula_unit": 5.0, "magnetisation_T": 0.37, "site_moments_μB": {"Ce2": 0.04, "Am": 4.82, "O2": -0.16}, "spin_polarisation_at_fermi_level_percent": 100, "whole_band_gap_of_the_insulating_spin_eV": 2.33, "with_spin_orbit": {"sizes_of_spin_moments_μB": {"Am": 4.59, "O": {"from": 0.0, "to": 0.13}}, "net_spin_moment_μB_per_formula_unit": 4.83}, "without_it_on_the_same_k_points": {"sizes_of_spin_moments_μB": {"Am": 4.82, "O": {"from": 0.0, "to": 0.16}}, "net_spin_moment_μB_per_formula_unit": 5.0}, "list_of_orders": [{"order": "parallel spins", "energy_meV_per_magnetic_atom": 0}, {"order": "spins opposed in none of the Am–Am pairs at 3.82 Å and all at 12.84 Å", "energy_meV_per_magnetic_atom": 0.0}, {"order": "spins opposed in 1/3 of the Am–Am pairs at 3.82 Å and 1/6 at 12.84 Å", "energy_meV_per_magnetic_atom": 48}, {"order": "spins opposed in 2/3 of the Am–Am pairs at 3.82 Å and 1/3 at 12.84 Å", "energy_meV_per_magnetic_atom": 55}]}, "ground_state": {"method": "r²SCAN", "program": "dft", "energy_above_hull_meV_per_atom": 9}, "notes_on_the_results": {"notes": ["By their coarse meshes of k-points, the list's energies can be several meV off.", "The magnetic order is undecided, since the lowest states are too close to rank with confidence. One of them has opposed spins and no net moment, and the values are for another.", "This is the lowest state found from ten collinear starts. The list's distances and energies, per Am, are from rougher runs with fewer k-points, on the structure relaxed from parallel spins. With the full k-points, and relaxed only where that promised a gain, the best other state lies within 0.1 meV per Am of it. The list leaves out further states, from +55 up.", "It is a half-metal, with its gap in the minority spin. r²SCAN puts the filled 5f levels of americium too high and the empty ones too low, which can close a gap, and then makes its magnetic order and spin polarisation unreliable. Such salts are usually insulators, so the real crystal may well have a gap."]}}